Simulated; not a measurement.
{"formula": "Ca2RhRuO6", "space_group": "P2_1/c", "property": "electric field gradients and quadrupole couplings", "method": {"name": "r²SCAN", "program": "dft", "known_error": "In our tests on 74 crystals, none a known magnet or with a U, 83 quadrupole couplings lay typically 10% from the measured ones, but small ones can be far off, and in four salts with nearly degenerate d orbitals Fe's Mössbauer splittings were mostly 1.6 to 3 times too large."}, "notes": ["The gradients are for atoms at rest. Vzz is the tensor's principal value of largest size. A coupling is the size of eQVzz/h, for the isotope's tabulated quadrupole moment Q (Stone, IAEA, INDC(NDS)-0833, 2021). A site's number counts its element's sites in the structure's order.", "The gradients are those of the magnetic state, whose order, uneven filling of the orbitals or slight distortion can give a site a gradient or an asymmetry that the structure's symmetry forbids. Where it makes a site's atoms differ, the largest is given. An NQR line leaves out the hyperfine field of that order, which would split it.", "The remaining notes are on the crystal's structure and ground state.", "r²SCAN can choose the wrong magnetic order, or give one to a crystal that really has none."], "caution": "Some of these results are doubtful; see the notes after them.", "values": {"sites": {"Ca": {"Vzz_1e21_V_per_m2": -2.18, "asymmetry": 0.12, "isotope": "43Ca", "quadrupole_coupling_size_MHz": 2.15, "highest_NQR_line_MHz": 0.46}, "Rh": {"Vzz_1e21_V_per_m2": 1.43, "asymmetry": 0.91}, "Ru": {"Vzz_1e21_V_per_m2": -2.1, "asymmetry": 0.42, "isotope": "101Ru", "quadrupole_coupling_size_MHz": 23.4, "highest_NQR_line_MHz": 6.78}, "O1": {"Vzz_1e21_V_per_m2": 10.9, "asymmetry": 0.08, "Vzz_axis": "at 18° to its shortest bond (to Ru)", "isotope": "17O", "quadrupole_coupling_size_MHz": 6.77, "highest_NQR_line_MHz": 2.03}, "O2": {"Vzz_1e21_V_per_m2": 10.8, "asymmetry": 0.06, "Vzz_axis": "at 19° to its shortest bond (to Ru)", "isotope": "17O", "quadrupole_coupling_size_MHz": 6.67, "highest_NQR_line_MHz": 2.0}, "O3": {"Vzz_1e21_V_per_m2": 10.8, "asymmetry": 0.26, "Vzz_axis": "at 19° to its shortest bond (to Ru)", "isotope": "17O", "quadrupole_coupling_size_MHz": 6.71, "highest_NQR_line_MHz": 1.99}}}, "structure": {"cell": {"a": 5.335, "b": 5.548, "c": 9.29, "beta": 124.59}, "sites": [["Ca", "4e", 0.2317, 0.0624, 0.7487], ["Rh", "2a", 0, 0, 0], ["Ru", "2d", 0.5, 0, 0.5], ["O", "4e", 0.151, 0.1944, 0.4515], ["O", "4e", 0.2571, 0.706, 0.448], ["O", "4e", 0.354, 0.0282, 0.2541]], "relaxed_in": "r²SCAN", "starting_structure": "a guess, made by putting other elements into another crystal's structure, and relaxing or resizing it with learned potentials"}, "ground_state": {"method": "r²SCAN", "program": "dft", "energy_above_hull_meV_per_atom": 0, "magnetic_order": "ferromagnetic"}, "notes_on_the_results": {"notes": ["By Löwdin's projections, O1's p orbital along the axis of Vzz holds 1.48 electrons, and the two across it 1.73 each on average; O2's p orbital along the axis of Vzz holds 1.48 electrons, and the two across it 1.73 each on average; O3's p orbital along the axis of Vzz holds 1.48 electrons, and the two across it 1.73 each on average. These counts move charge from anions to cations, so they compare only between sites with like neighbours, and to about 0.03 electron. In our tests such counts followed large changes of a gradient, but not always those of about 10%.", "Where the asymmetry is near 1, Vzz's sign and axis say little.", "The remaining notes are on the crystal's structure and ground state.", "Without a U, the gap in r²SCAN of a compound with moments on an open d shell can be several times too narrow.", "The ground state leaves out spin–orbit coupling, which is strong on Ru, and can change or remove the moments, and with them the order and any gap."]}, "run_times": {"this_property": ["r²SCAN single point with electric field gradients (20 atoms, 192 k-points, spin-polarised): 34 s on 16 vCPUs (AMD EPYC).", "r²SCAN single point (20 atoms, 192 k-points, spin-polarised): 41 s on 16 vCPUs (AMD EPYC).", "Together these used 20 vCPU-minutes."]}}